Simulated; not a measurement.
{"step": "TiCp2* + H* → Ti(Cp)* + CpH*", "abbreviations": {"CpH": "cyclopentadiene, C5H6", "Cp": "cyclopentadienyl, C5H5"}, "face": "Ti₅Si₃(0001)", "about": "Part of a network of reactions for the thermal atomic layer deposition of Ti5Si3 on itself. The slab was cut from the crystal at rev-vdW-DF2's lattice (a = 7.444, c = 5.105 Å), and is 7.7 Å thick, with its lowest 53% of atoms held and Si and Ti outermost. In rev-vdW-DF2 it had the lowest surface energy of 13 endings of 3 low-index faces that aren't polar, each in its smallest cell, at chemical potentials midway between those of the film's equilibria with its two neighbouring solids. It's a magnet in rev-vdW-DF2, with up to 0.3 μB on an atom, and the learned potentials that proposed its structures take no spin. In rev-vdW-DF2's tests of this slab with Cl, CO and an adatom, a finer k-mesh than the energies' moved an energy of adsorption by up to 0.005 eV (0.2%), and more held layers by 0.08 eV (3.8%), where the percentages are of those energies' mean size. The moments lie in the slab's held underside, and the calculated crystal has none. They vary by a few μB a cell with the method and the k-mesh, at little cost in energy. r²SCAN+rVV10 would make the clean slab a stronger magnet, and 10 meV an atom lower than without spin, but that state isn't used.", "method": "Plane-wave PAW DFT in our DFT code. rev-vdW-DF2 made the structures and vibrations, from starts that learned potentials proposed, and r²SCAN+rVV10, optB88-vdW and RPBE are single points on those structures. optB88-vdW is close kin to rev-vdW-DF2, so their agreement shows little, and RPBE has no dispersion, so it binds large fragments too weakly. A star marks what is adsorbed. Each fragment is alone in its cell on a clean face, where a film that grows is crowded and rough. Energies are electronic, with no zero-point energy unless they say so. The slab is Ti54Si36, with its lowest 48 atoms held, in a cell of 1.44 nm² by 25 Å, with a dipole correction. Its k-mesh is 2×2 shifted for structures and 2×2 shifted for energies, which are extrapolated from a Gaussian smearing of 0.2 eV. Each energy had a search for lower electronic states. rev-vdW-DF2's also tested for a magnet, and the other methods have spin only where it found one. Wavenumbers are with the slab held still, so by the reduced mass the stretch of a bond to one of its atoms is too low, by up to about half where that atom is much the lighter. Reactants and products are each at their lowest found, and apart, from runs that aren't among those timed here. Atoms count as bonded within 1.22 times the sum of their covalent radii plus 0.1 Å, and hollows of different stacking aren't told apart.", "search": "The learned potential PET-MAD began 32 scans, and refined the lowest, which it also tried at 24 other places. Another learned potential climbed from 32 copies of the lowest tops. DFT tried 2 of the lowest paths, and a lower one may exist. Moves between sites and conformers are taken to be faster than the step. One calculator jumped between all these structures, which is the likely cause of any warning on its trajectory's energy.", "known_errors": ["Against 15 barriers of small molecules on Ru, Rh, Ir and NiAl, derived from measurements (three are those of functionals that match molecular beams, one of them RPBE), the mean absolute error was 0.41 eV (46% of the mean size) in rev-vdW-DF2, 0.50 (55%) in r²SCAN+rVV10, 0.35 (39%) in optB88-vdW and 0.16 (18%) in RPBE. On average rev-vdW-DF2 put the 7 from the gas 0.56 eV (77%) too low, the 5 splittings on the surface 0.29 eV (31%) too low and the 3 recombinations 0.28 eV (22%) too high. In rev-vdW-DF2, 29 differences between them of over 0.2 eV (0.87 on average) were 58% off, and 86% had the right sign. So rev-vdW-DF2 missed our pass mark (0.2 eV and 25%, with differences under 50% off and 85% right in sign). RPBE met it. Trends between faces are barely tested. No measured case had a halogen, a precursor or a large ligand, or was on Mo or a silicide.", "In all 26 whole reactions that were checked against tabulated enthalpies (of metal halides, carbonyls and RuO₄), all four methods put the way from the gaseous precursor to the film too far uphill, by a mean 1.6 to 1.9 eV a molecule (47% to 57% of the mean size). Their spread doesn't show this error, and how it's shared among the steps is unknown.", "A random 162 steps were searched again on PET-MAD alone, about three times as hard and from another seed. In rev-vdW-DF2 its top was over 0.1 eV lower (about 14% of a typical barrier) in 24, and that much higher in 11. Only 10 of the lower ones were converged saddles that lead to the products, and those were at most 0.5 eV lower.", "As a test of the program alone, VASP made r²SCAN+rVV10 single points on the same structures for 1099 steps of smaller fragments without spin. Its barriers differed from our DFT code's by a mean 0.004 eV (0.6% of their mean size), and by at most 0.03."], "outcome": "The top is a saddle that was converged on DFT's forces, with a negative curvature along its mode. DFT relaxations from its two sides gave the structures before and after it. Those could stop at 0.05 eV/Å, so either may be a shelf and no true minimum. It's the highest point of a path of several stages, not all of which DFT followed.", "top_above_the_reactants_eV": {"rev-vdW-DF2": 2.11, "r²SCAN+rVV10": 2.26, "optB88-vdW": 2.2, "RPBE": 1.88, "range": "0.38 eV, 18% of their mean size (0.15 eV without RPBE)"}, "reaction_energy_eV": {"rev-vdW-DF2": 1.16, "r²SCAN+rVV10": 1.25, "optB88-vdW": 1.17, "RPBE": 0.51, "range": "0.74 eV, 72% of their mean size (0.09 eV without RPBE)", "signs": "agree"}, "rates": {"about": "By transition-state theory, at kT/h over the highest in free energy of the top and the two sides, with no tunnelling, diffusion or count of equivalent paths. Where two fragments meet, a constant is per site, and is to be multiplied by both coverages. The adsorbate's atoms vibrate harmonically on a rigid slab, with imaginary modes and those under 50 cm⁻¹ raised to that, which understates the entropy of what is loosely bound.", "°C": [200, 300, 400], "forward": {"rev-vdW-DF2_zero_point_change_to_the_top_eV": 0.11, "rev-vdW-DF2_prefactor_over_the_top_at_300_°C_per_s": "1.5e+13", "log10_rate_constant_per_s": {"rev-vdW-DF2": [-10.4, -6.3, -3.4], "r²SCAN+rVV10": [-12.0, -7.6, -4.6], "optB88-vdW": [-11.3, -7.1, -4.1], "RPBE": [-7.9, -4.2, -1.7], "range": [4.1, 3.4, 2.9], "range_without_RPBE": [1.6, 1.3, 1.2]}}, "backward": {"rev-vdW-DF2_zero_point_change_to_the_top_eV": -0.18, "rev-vdW-DF2_prefactor_over_the_top_at_300_°C_per_s": "1.2e+12", "log10_rate_constant_per_s": {"rev-vdW-DF2": [3.9, 5.4, 6.4], "r²SCAN+rVV10": [3.2, 4.8, 5.9], "optB88-vdW": [3.0, 4.6, 5.8], "RPBE": [-0.6, 1.6, 3.2], "range": [4.5, 3.8, 3.2], "range_without_RPBE": [0.9, 0.8, 0.6]}}}, "in_rev-vdW-DF2": {"apart": {"TiCp2*": "Ti to 3 Si and 3 Ti; C to 1 Ti (×4); C to 3 Ti (×2)", "H*": "H to 3 Ti", "Ti(Cp)*": "Ti to 3 Si and 4 Ti", "CpH*": "C to 2 Ti (×2); C to 1 Ti (×2); C to 1 Si and 1 Ti; H to 1 Ti"}, "along_the_path": {"before": {"eV_against_the_top_on_the_structures_mesh": -0.15, "parting_Ti1–C8_Å": 2.58, "forming_C10–H22_Å": 2.17, "bonded": "Ti to 3 Si and 4 Ti; C to 3 Ti; C to 1 Ti (×4); C to 1 Si; H to 1 Si and 1 Ti"}, "top": {"eV_against_the_top_on_the_structures_mesh": 0.0, "parting_Ti1–C8_Å": 2.53, "forming_C10–H22_Å": 1.6, "bonded": "Ti to 3 Si and 4 Ti; C to 3 Ti; C to 1 Ti (×4); C to 1 Si and 1 Ti; H to 1 Si and 1 Ti"}, "after": {"eV_against_the_top_on_the_structures_mesh": -0.57, "parting_Ti1–C8_Å": 2.51, "forming_C10–H22_Å": 1.14, "bonded": "Ti to 3 Si and 4 Ti; C to 3 Ti; C to 1 Ti (×4); C to 1 Si and 1 Ti; H to 1 Ti"}}, "at_the_top": {"bonds_to_the_slab_Å": {"Ti1–Si(s)": [2.63, 2.67, 2.78], "Ti1–Ti(s)": [2.71, 3.05, 3.29, 3.4], "C2–Ti(s)": [2.4, 2.49, 2.59], "C4–Ti(s)": [2.25], "C6–Ti(s)": [2.56], "C8–Si(s)": [2.3], "C8–Ti(s)": [2.44], "C10–Ti(s)": [2.15], "C14–Ti(s)": [2.58], "H22–Ti(s)": [1.8], "H22–Si(s)": [1.82]}, "own_bonds_Å": {"C2–C4": 1.49, "C4–C6": 1.39, "Ti1–C8": 2.53, "C6–C8": 1.5, "Ti1–H9": 2.07, "C2–C10": 1.52, "C8–C10": 1.49, "Ti1–C12": 2.41, "Ti1–C14": 2.33, "C12–C14": 1.44, "Ti1–C16": 2.39, "C14–C16": 1.44, "Ti1–C18": 2.41, "C16–C18": 1.41, "Ti1–C20": 2.43, "C12–C20": 1.4, "C18–C20": 1.43}, "bader_charge_e": -0.85, "bader_charges_e": {"Ti1": 1.22, "C2": -0.41, "C4": -0.2, "C6": -0.14, "C8": -0.42, "C10": -0.2, "C12": -0.12, "C14": -0.28, "C16": -0.13, "C18": -0.16, "C20": -0.14}, "work_function_eV": {"clean": 4.54, "with_it": 3.75}, "d_band_centre_of_the_bonded_atoms_when_clean_eV": 0.99, "moment_of_the_cell_μB": {"clean": 1.9, "with_it": 0.77}, "largest_move_of_a_slab_atom_Å": 0.2, "wavenumbers_cm-1": "827i 65 77 92 137 142 158 169 178 214 258 293 300 304 325 334 544 582 594 608 662 696 727 753 763 777 798 813 820 834 839 879 885 928 941 950 964 968 1005 1011 1039 1050 1052 1076 1105 1152 1161 1187 1223 1279 1325 1361 1398 1421 1422 1552 2766 2768 2812 2978 3112 3117 3127 3135 3152 3156", "structure_Å": "Ti1 0.00 0.00 1.42; C2 -2.25 4.09 1.59; H3 -3.18 4.62 1.89; C4 -0.98 4.71 2.07; H5 -0.85 5.75 2.35; C6 -0.02 3.72 2.12; H7 1.02 3.83 2.43; C8 -0.69 2.38 1.94; H9 -0.28 1.63 2.66; C10 -2.15 2.65 2.05; H11 -2.66 2.33 2.97; C12 -1.27 -1.30 3.00; H13 -2.34 -1.45 2.89; C14 -0.24 -2.10 2.40; H15 -0.40 -3.13 1.98; C16 1.02 -1.61 2.86; H17 1.99 -2.05 2.65; C18 0.78 -0.46 3.65; H19 1.53 0.16 4.13; C20 -0.64 -0.29 3.75; H21 -1.15 0.49 4.31; H22 -3.41 2.10 1.21; Ti(s) 0.07 0.09 -1.29; Ti(s) -2.10 2.07 -0.02; Ti(s) 2.78 1.09 -0.21; Ti(s) -0.47 -2.58 -0.12; Si(s) -2.10 -0.62 -0.04; Si(s) 0.47 2.32 -0.04; Si(s) 1.88 -1.26 0.01; Ti(s) -3.65 4.83 -0.22; Ti(s) -0.60 4.76 -0.15; Si(s) -4.63 2.39 -0.10"}}, "doubts": ["Some of these results are doubtful; see the notes after them."], "notes_on_the_results": {"doubts": ["TiCp2* has no spin in r²SCAN+rVV10, which would make the slab a stronger magnet. Its energy includes rev-vdW-DF2's change with spin less the clean slab's, of -0.03 eV.", "TiCp2* had the program's warning on its electronic state: unconfirmed state.", "H* has no spin in r²SCAN+rVV10, which would make the slab a stronger magnet. Its energy includes rev-vdW-DF2's change with spin less the clean slab's, of -0.03 eV.", "H* had the program's warning on its electronic state: changed order, unconfirmed state.", "Ti(Cp)* has no spin in r²SCAN+rVV10, which would make the slab a stronger magnet. Its energy includes rev-vdW-DF2's change with spin less the clean slab's, of -0.05 eV.", "CpH* has no spin in r²SCAN+rVV10, which would make the slab a stronger magnet. Its energy includes rev-vdW-DF2's change with spin less the clean slab's, of -0.01 eV.", "CpH* had the program's warning on its electronic state: unconfirmed state.", "The top has no spin in r²SCAN+rVV10, which would make the slab a stronger magnet. Its energy includes rev-vdW-DF2's change with spin less the clean slab's, of -0.03 eV.", "The top had the program's warning on its electronic state: changed order, unconfirmed state."]}, "run_times": ["a search for a fragment's poses with the learned potential PET-MAD (111 atoms): 1,216 s on 16 vCPUs (Intel Xeon).", "a search for a step's saddles with the learned potential PET-MAD (112 atoms): 3,534 s on 16 vCPUs (AMD EPYC).", "rev-vdW-DF2 search for a saddle and its ends in our DFT code, with the learned potential PET-MAD choosing the steps, 2 runs (112 atoms): 1,575 to 1,915 s each on 16 vCPUs (AMD EPYC).", "rev-vdW-DF2 relaxation of a slab in our DFT code (90 atoms): 550 s on 16 vCPUs (Intel Xeon).", "rev-vdW-DF2 single point on a slab in our DFT code, with a search for lower electronic states, 5 runs (90 to 112 atoms): 33 to 2,634 s each on 16 vCPUs (AMD EPYC, Intel Xeon).", "r²SCAN+rVV10 single point on a slab in our DFT code, with a search for lower electronic states, 2 runs (90 to 112 atoms): 193 to 279 s each on 16 vCPUs (AMD EPYC, Intel Xeon).", "optB88-vdW single point on a slab in our DFT code, with a search for lower electronic states, 2 runs (90 to 112 atoms): 686 to 1,746 s each on 16 vCPUs (AMD EPYC, Intel Xeon).", "RPBE single point on a slab in our DFT code, with a search for lower electronic states, 2 runs (90 to 112 atoms): 1,276 to 1,398 s each on 16 vCPUs (AMD EPYC, Intel Xeon).", "searches for saddles and their ends with a learned potential, and not DFT (112 atoms): 28 s on one shared H100.", "rev-vdW-DF2 force constants of an adsorbate by finite differences in our DFT code, 4 runs (112 atoms): 1,330 to 2,746 s each on 16 vCPUs (AMD EPYC, Intel Xeon)."]}